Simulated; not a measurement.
{"series": "IrO(chd)* → Ir(chd)* + O* (chd is 1,3-cyclohexadiene, C6H8), on the clean faces of conductors", "what_changes": "the face", "about": "These values are gathered from the members' own records, and the series may have further members that aren't given here. A pair of members is compared in the methods that have both. The methods disagree on it if two put it in opposite orders, each by more than any stated margin, and it's otherwise too close to tell if one is within that margin. Signs are counted likewise. A percentage is null where the mean size is within the margin. Agreement between methods doesn't show that they're right.", "quantities": [{"quantity": "the reaction's energy, in eV", "methods_and_checks": ["Plane-wave PAW DFT. rev-vdW-DF2 made the structures and vibrations, from starts that learned potentials proposed, and r²SCAN+rVV10, optB88-vdW and RPBE are single points on those structures. optB88-vdW is close kin to rev-vdW-DF2, so their agreement shows little, and RPBE has no dispersion, so it binds large fragments too weakly. A star marks what is adsorbed. Each fragment is alone in its cell on a clean face, where a film that grows is crowded and rough. Energies are electronic, with no zero-point energy unless they say so. Against 9 binding energies of H, O and small molecules on Ru, Rh and Ir, derived from measurements, the mean absolute error was 0.33 eV (29% of the mean size) in rev-vdW-DF2, 0.49 (43%) in r²SCAN+rVV10, 0.33 (29%) in optB88-vdW and 0.29 (25%) in RPBE. In rev-vdW-DF2, all of them were too strong. RPBE's error is mostly that of NH₃ and two alkanes, which it binds too weakly or not at all. In rev-vdW-DF2, 7 differences between them of over 0.2 eV (0.61 on average) were 25% off, and 100% had the right sign. So rev-vdW-DF2 missed our pass mark (0.2 eV and 25%, with differences under 50% off and 85% right in sign). Trends between faces are barely tested. No measured case had a halogen, a precursor or a large ligand, or was on Mo or a compound. In all 26 whole reactions that were checked against tabulated enthalpies (of metal halides, carbonyls and RuO₄), all four methods put the way from the gaseous precursor to the film too far uphill, by a mean 1.6 to 1.9 eV a molecule (47% to 57% of the mean size). Their spread doesn't show this error, and how it's shared among the steps is unknown."], "members": [{"member": "Ir(100)", "rev-vdW-DF2": -0.18, "r²SCAN+rVV10": -0.17, "optB88-vdW": -0.23, "RPBE": -0.66}, {"member": "Ir(111)", "note": "IrO(chd)* has a ring that lies on the slab, and holds its Ir by only one carbon, so it's well on the way to splitting.", "rev-vdW-DF2": -0.16, "r²SCAN+rVV10": -0.04, "optB88-vdW": -0.22, "RPBE": -0.73}, {"member": "Ir(211)", "note": "IrO(chd)* has a ring that lies on the slab, and holds its Ir by only one carbon, so it's well on the way to splitting.", "r²SCAN+rVV10": -1.02, "optB88-vdW": -0.96, "RPBE": -1.06}]}, {"quantity": "the barrier, as the rise from the reactants to the highest of them, the top and the products, in eV", "methods_and_checks": ["Plane-wave PAW DFT. rev-vdW-DF2 made the structures and vibrations, from starts that learned potentials proposed, and r²SCAN+rVV10, optB88-vdW and RPBE are single points on those structures. optB88-vdW is close kin to rev-vdW-DF2, so their agreement shows little, and RPBE has no dispersion, so it binds large fragments too weakly. A star marks what is adsorbed. Each fragment is alone in its cell on a clean face, where a film that grows is crowded and rough. Energies are electronic, with no zero-point energy unless they say so. Against 15 barriers of small molecules on Ru, Rh, Ir and NiAl, derived from measurements (three are those of functionals that match molecular beams, one of them RPBE), the mean absolute error was 0.41 eV (46% of the mean size) in rev-vdW-DF2, 0.50 (55%) in r²SCAN+rVV10, 0.35 (39%) in optB88-vdW and 0.16 (18%) in RPBE. On average rev-vdW-DF2 put the 7 from the gas 0.56 eV (77%) too low, the 5 splittings on the surface 0.29 eV (31%) too low and the 3 recombinations 0.28 eV (22%) too high. In rev-vdW-DF2, 29 differences between them of over 0.2 eV (0.87 on average) were 58% off, and 86% had the right sign. So rev-vdW-DF2 missed our pass mark (0.2 eV and 25%, with differences under 50% off and 85% right in sign). RPBE met it. Trends between faces are barely tested. No measured case had a halogen, a precursor or a large ligand, or was on Mo or a silicide. In all 26 whole reactions that were checked against tabulated enthalpies (of metal halides, carbonyls and RuO₄), all four methods put the way from the gaseous precursor to the film too far uphill, by a mean 1.6 to 1.9 eV a molecule (47% to 57% of the mean size). Their spread doesn't show this error, and how it's shared among the steps is unknown."], "members": [{"member": "Ir(100)", "rev-vdW-DF2": 0.6, "r²SCAN+rVV10": 0.62, "optB88-vdW": 0.57, "RPBE": 0.62}, {"member": "Ir(111)", "note": "IrO(chd)* has a ring that lies on the slab, and holds its Ir by only one carbon, so it's well on the way to splitting.", "rev-vdW-DF2": 0.37, "r²SCAN+rVV10": 0.51, "optB88-vdW": 0.31, "RPBE": 0.02}, {"member": "Ir(211)", "note": "IrO(chd)* has a ring that lies on the slab, and holds its Ir by only one carbon, so it's well on the way to splitting. On a rigid slab the saddle has no imaginary mode, so its lowest one is left out of the rates.", "r²SCAN+rVV10": 0.39, "RPBE": 0.41}]}]}